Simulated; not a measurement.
{"formula": "AlSnTaO6", "space_group": "P-31c", "property": "band gap", "method": {"name": "HSE06, without phonons or spin–orbit coupling, but for the values that name the coupling", "program": "dft"}, "notes": ["HSE06's band edges were sought on its k-mesh, at points where the ground state's bands lie at or near their edges, and where its own levels pointed to a narrower gap. So a place that symmetry doesn't fix is usually taken from those bands, and is only rough.", "The change that spin–orbit coupling makes to the gap is from HSE06 made self-consistent with it.", "Coordinates of k are in the reciprocal axes of the conventional cell."], "structure": {"cell": {"a": 4.996, "c": 8.906}, "sites": [["Al", "2c", "1/3", "2/3", 0.25], ["Sn", "2b", 0, 0, 0], ["Ta", "2d", "2/3", "1/3", 0.25], ["O", "12i", 0.0108, 0.35, 0.1327]], "relaxed_in": "r²SCAN", "starting_structure": "a calculated one from the Alexandria database"}, "values": {"band_gap_eV": 4.37, "gap_type": "indirect", "valence_top_at": "Γ", "conduction_bottom_at": "near k = (0.33, 0.33, 0.41)", "least_direct_gap_eV": 4.68, "least_direct_gap_at": "near k = (0.67, −0.33, 0.48)", "band_gap_with_spin_orbit_eV": 4.37, "least_direct_gap_with_spin_orbit_eV": 4.68}, "ground_state": {"method": "r²SCAN", "program": "dft", "energy_above_hull_meV_per_atom": 72, "band_gap_eV": 3.33, "band_gap_with_spin_orbit_eV": 3.33, "magnetic_order": "none"}, "notes_on_the_results": {"on_the_method": {"known_error": "In our tests on 35 oxides of early transition metals to which it gave over 4 eV, HSE06's gap was always wider than the measured one, mostly an edge of absorption, by 1.0 eV on average."}}, "run_times": {"this_property": ["HSE06 single point with band energies, 2 runs (18 atoms): 17 s (32 k-points, bands at 3 k-points) and 23 s (48 k-points, bands at 6 k-points) on 16 vCPUs (AMD EPYC).", "HSE06+SOC single point with band energies (18 atoms, 32 k-points, bands at 3 k-points): 2.4 min on 16 vCPUs (AMD EPYC).", "Together these used 49 vCPU-minutes."]}}